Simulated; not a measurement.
{"formula": "NiScAlO4", "space_group": "Imma", "property": "Bader charges", "method": {"name": "r²SCAN+U (U = 2.4 eV on Ni), with Bader's analysis of the density", "program": "our DFT code", "known_error": "In our tests on over 100 crystals, our DFT code's and VASP's mean charges of an element differed by 0.01 e in the median, and by about 0.3 e at most, in perchlorates, where our DFT code's match a calculation with all the electrons."}, "notes": ["A Bader charge is not an oxidation state: in a salt it's usually smaller, and in an alloy it also counts how the atoms share the space.", "Our own script averages the atoms' charges, and gives any maximum of the density on a bond between two like atoms of a non-metal or metalloid to those atoms.", "The remaining notes are on the crystal's structure and ground state.", "In our tests on oxides of divalent Mn or Ni, the gap in r²SCAN with a U was mostly too narrow, by up to 1.8 eV.", "r²SCAN+U can choose the wrong magnetic order, or give one to a crystal that really has none."], "structure": {"cell": {"a": 5.846, "b": 6.02, "c": 8.288}, "sites": [["Ni", "4c", 0.25, 0.25, 0.25], ["Sc", "4a", 0, 0, 0], ["Al", "4e", 0, 0.25, 0.626], ["O", "8h", 0, 0.0015, 0.7474], ["O", "8i", 0.2487, 0.25, 0.999]], "relaxed_in": "r²SCAN+U (U = 2.4 eV on Ni)", "starting_structure": "a calculated one from the Alexandria database"}, "values": {"mean_charges_e": {"Ni": 1.3, "Sc": 2.09, "Al": 2.56, "O": -1.49}, "mean_basin_volumes_Å3": {"Ni": 8.7, "Sc": 7.9, "Al": 3.8, "O": 13.2}}, "ground_state": {"method": "r²SCAN+U", "program": "our DFT code", "energy_above_hull_meV_per_atom": 55, "magnetic_order": "antiferromagnetic"}, "run_times": {"this_property": ["Our DFT code, r²SCAN+U single point with Bader charges (28 atoms, 144 k-points, spin-polarised): 54 s on 16 vCPUs (AMD EPYC)."]}}